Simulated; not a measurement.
{"formula": "Ni15Zn4Al", "space_group": "P4/mmm", "property": "orbital make-up of the electronic states", "method": {"name": "r²SCAN, with Löwdin's projections of the states", "program": "our DFT code", "known_error": "In our tests on 61 crystals, our DFT code and VASP agreed within 0.05 eV on a centre and 1 point on a share nine times in ten, but another choice of orbitals often changes a share by 10 to 60% of itself, and typically moves a centre by 0.1 eV, or by 0.3 for an early metal's d and 0.7 for a metal's p."}, "notes": ["Our DFT code projects the states on free atoms' orbitals, made orthogonal by Löwdin's method, and our own script averages over energy, so counts and shares are approximate.", "A shell's centre is the mean energy of the middle 80% of its filled states, over all its element's atoms, and its marks are the means around their 10% and 90% points. Its count includes its share of the bonds, so a formally empty shell has one too.", "In our tests against measurement (in arXiv:1505.05245 and arXiv:2007.11150), r²SCAN put the d states of Zn and Cd 1.6 to 3.2 eV too high.", "Energies are from the Fermi level, and states are counted down to −12 eV, or −17 for Zn 3d and Al 3p. A shell may have gaps between its marks, so its centre is a mean and needn't be a level. Weight in a distant band can pull a mark far out, and the centre too.", "Densities of states are of both spins, and are converged to about 5%, except beside narrow peaks and in dips. Those at the Fermi level are averaged over about 0.1 eV, so beside a steep edge they take in its tail.", "The rest of the states lies in shells that aren't named, such as most elements' outer s, or in no orbital, as between the atoms. Most metals' empty p shells aren't projected on, so their neighbours' counts and shares take in part of that weight.", "The remaining notes are on the crystal's structure and ground state.", "r²SCAN can give a metal moments that are too large, or that the real one lacks, and can choose the wrong order."], "structure": {"cell": {"a": 3.531, "c": 17.659}, "sites": [["Ni", "1a", 0, 0, 0], ["Ni", "2e", 0, 0.5, 0.5], ["Ni", "2g", 0, 0, 0.1997], ["Ni", "2g", 0, 0, 0.4], ["Ni", "4i", 0, 0.5, 0.0995], ["Ni", "4i", 0, 0.5, 0.2999], ["Zn", "2h", 0.5, 0.5, 0.2001], ["Zn", "2h", 0.5, 0.5, 0.3999], ["Al", "1c", 0.5, 0.5, 0]], "relaxed_in": "r²SCAN", "starting_structure": "a calculated one from the Alexandria database"}, "values": {"filled_shells": {"Ni 3d": {"electrons_per_atom": 8.9, "centre_eV": -1.9, "lower_mark_eV": -3.7, "upper_mark_eV": -0.6}, "Zn 3d": {"electrons_per_atom": 10.0, "centre_eV": -7.26, "lower_mark_eV": -7.5, "upper_mark_eV": -6.5}, "Al 3p": {"electrons_per_atom": 2.5, "centre_eV": -4.31, "lower_mark_eV": -7.4, "upper_mark_eV": -1.7}}, "states_at_the_fermi_level_per_eV_per_atom": 0.63, "mean_states_per_eV_per_atom_in_ranges_from_the_fermi_level": {"−1.5 to 0 eV": 2.01, "−0.3 to 0 eV": 0.73, "0 to 0.3 eV": 0.63, "0 to 1.5 eV": 0.43}, "shares_at_the_fermi_level_percent": {"Ni 3d": 78, "Al 3p": 1, "Zn 3d": 1, "the rest": 20}, "states_at_the_fermi_level_per_eV_per_atom_of_its_element": {"Ni 3d": 0.65, "Zn 3d": 0.023, "Al 3p": 0.14}}, "ground_state": {"method": "r²SCAN", "program": "our DFT code", "energy_above_hull_meV_per_atom": 18, "magnetic_order": "ferromagnetic"}, "notes_on_the_results": {"notes": ["Within 1.5 eV of the Fermi level the density of states, per eV and atom and averaged over about 0.1 eV, is highest (2.84) at −1.30 eV. It stays above half of that from −1.83 to −0.43 eV, which reaches beyond those 1.5 eV. Within 1.5 eV of the Fermi level it is lowest (0.23) at +1.25 eV."]}, "run_times": {"this_property": ["Our DFT code, r²SCAN single point with density of states (20 atoms, 300 k-points, 1,444-point k-mesh for the density of states, spin-polarised): 97 s on 16 vCPUs (AMD EPYC)."]}}